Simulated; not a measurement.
{"formula": "Dy3Al2", "space_group": "P4_2/mnm", "property": "magnetic ground state among collinear orders", "method": {"name": "r²SCAN", "program": "our DFT code", "known_error": "On metals with no moment on V to Ni or in an f shell in our tests, it told rightly whether a magnet has a net moment or is an antiferromagnet in 4 of 7, gave moments to 7 of 18 that have no magnetic order, and made weak magnets' moments several times too large. Its competing phases and elements may have used one too. Put on one zero, their energies agreed within 0.13 meV per atom in nine of ten, but about one magnetic run in fifty ended in another state."}, "notes": ["The moments are spins alone, and a site's is that within a sphere whose radius is about 0.4 of its atom's shortest bond.", "A label such as Dy3 counts that element's sites, in the structure's order.", "Dy is calculated as trivalent, with its 4f electrons held in the core, so their moment and levels are left out. Its PAW file is pslibrary's, regenerated with an added f projector that was set by agreement with VASP."], "caution": "Some of these results are doubtful; see the notes after them.", "values": {"magnetic_order_without_4f_moments": "antiferromagnetic", "kind_of_order_is_decided_in_this_method": true, "net_moment_without_4f_moments_μB_per_formula_unit": 0.0, "site_moments_without_4f_moments_μB": {"Dy3": [0.1, -0.1]}, "list_of_orders": [{"order": "the ground state's order", "energy_meV_per_magnetic_atom": -38}, {"order": "no moments", "energy_meV_per_magnetic_atom": 0}]}, "structure": {"cell": {"a": 8.213, "c": 7.594}, "sites": [["Dy", "4d", 0, 0.5, 0.25], ["Dy", "4f", 0.1508, 0.1508, 0], ["Dy", "4g", 0.2977, 0.7023, 0], ["Al", "8j", 0.3817, 0.3817, 0.1947]], "relaxed_in": "r²SCAN", "starting_structure": "a calculated one from the Materials Project"}, "ground_state": {"method": "r²SCAN", "program": "our DFT code", "energy_above_hull_meV_per_atom": 15}, "notes_on_the_results": {"notes": ["By their coarse meshes of k-points, the list's energies can be several meV off.", "Its only moments lie outside the 4f shells of Dy. The real crystal's order would be set by the 4f moments, which are left out.", "Learned potentials relaxed some other structures of this formula and put them higher, and DFT didn't calculate them, so one may still be lower.", "Spins are opposed in all of the Dy3–Dy3 pairs at 4.70 Å and in half at 5.65 Å. The spins form alternating (101) layers, 2.3 to 3.3 Å apart. Only some starts reach its moments, and DFT often gives such a metal moments that the real one lacks, so this one's may not be real.", "This is the lowest state found from eight collinear starts. The list's distances and energies, per magnetic atom, are from rougher runs with fewer k-points, on the structure relaxed from parallel spins. With the two compared states relaxed and with the full k-points, this state lies 39 meV per magnetic atom below the state without moments. The atoms that count as magnetic here are 1/3 of the Dy."]}}